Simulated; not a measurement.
{"formula": "BiSc2OsO8", "space_group": "Cmmm", "property": "effective masses", "method": {"name": "r²SCAN without spin–orbit coupling or phonons, as the bare bands' conductivity masses, averaged over each edge's carriers at 300 K", "program": "The DFT code and BoltzTraP2 26.3.1", "known_error": "We have no test on magnets or on bands as narrow as its holes', whose masses depend strongly on the functional, and whose real carriers often hop as small polarons."}, "notes": ["A carrier's mass is the harmonic mean over directions.", "The distance to the next band is the least at one k-point, among the states within 0.1 eV of the edge.", "Spin–orbit coupling on its heavy atoms can change the masses markedly.", "The moments are held in their order, which a real crystal may have lost at 300 K. Another order, even of nearly the same energy, can halve or double a heavy mass.", "The remaining notes are on the crystal's structure and ground state.", "The magnetic orders were compared without spin–orbit coupling, which is strong on Os, and can change which is lowest.", "r²SCAN can choose the wrong magnetic order, or give one to a crystal that really has none."], "caution": "Some of these results are doubtful; see the notes after them.", "values": {"electron_mass_mₑ": 0.32, "electron_masses_by_direction_mₑ": {"along c": 0.13, "along a": 0.72, "along b": 4.6}, "electron_density_of_states_mass_mₑ": 1.1, "effective_density_of_conduction_states_at_300_K_per_cm3": 3e+19, "distance_to_the_next_conduction_band_of_its_spin_eV": 0.0, "hole_mass_mₑ": 13, "hole_masses_by_direction_mₑ": {"along a": 11, "along b": 11, "along c": 18}, "hole_density_of_states_mass_mₑ": 11, "effective_density_of_valence_states_at_300_K_per_cm3": 9e+20, "distance_to_the_next_valence_band_of_its_spin_eV": 0.17}, "structure": {"cell": {"a": 6.715, "b": 6.807, "c": 6.479}, "sites": [["Bi", "2a", 0, 0, 0], ["Sc", "4l", 0, 0.5, 0.2505], ["Os", "2d", 0, 0, 0.5], ["O", "4g", 0.3152, 0, 0], ["O", "4h", 0.2815, 0, 0.5], ["O", "8n", 0, 0.1904, 0.2763]], "relaxed_in": "r²SCAN", "starting_structure": "a calculated one from the Alexandria database"}, "ground_state": {"method": "r²SCAN", "program": "dft", "energy_above_hull_meV_per_atom": 56, "magnetic_order": "antiferromagnetic"}, "notes_on_the_results": {"notes": ["The gap of these bands, 0.20 eV, is well under HSE06's, 1.06, but HSE06 can overstate the gaps of such compounds, so either may be the nearer.", "The real crystal may be a metal, without these band edges.", "The magnetic cell is twice as large as the crystal's primitive cell. That folds the bands, so the next band can be the same one, brought from another wavevector.", "The remaining notes are on the crystal's structure and ground state.", "Without a U, the gap in r²SCAN of a compound with moments on an open d shell can be several times too narrow."]}, "run_times": {"this_property": ["r²SCAN single point with band energies, 7 runs (24 atoms, 384 k-points, spin-polarised): from 34 s (bands at 254 k-points) to 99 s (bands at 320 k-points) on 16 vCPUs, summing to 6.7 min.", "BoltzTraP2, band interpolation and Boltzmann transport (24 atoms, 8 bands, 750 irreducible k-points): 19 s on 4 vCPUs (Intel Xeon).", "Together these used 1.8 vCPU-hours."]}}